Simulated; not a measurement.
{"formula": "CuZn2Al", "space_group": "Pmmn", "property": "Bader charges", "method": {"name": "r²SCAN, with Bader's analysis of the density", "program": "our DFT code", "known_error": "In our tests on over 100 crystals, our DFT code's and VASP's mean charges of an element differed by 0.01 e in the median, and by about 0.3 e at most, in perchlorates, where our DFT code's match a calculation with all the electrons."}, "notes": ["A Bader charge is not an oxidation state: in a salt it's usually smaller, and in an alloy it also counts how the atoms share the space.", "Our own script averages the atoms' charges, and gives any maximum of the density on a bond between two like atoms of a non-metal or metalloid to those atoms.", "Electrons between the atoms, as in an electride, count as an atom's unless the density has a maximum there."], "structure": {"origin_choice": 2, "cell": {"a": 4.536, "b": 5.207, "c": 4.601}, "sites": [["Cu", "2a", 0.25, 0.25, 0.1628], ["Zn", "4e", 0.25, 0.0015, 0.6588], ["Al", "2b", 0.25, 0.75, 0.1495]], "relaxed_in": "r²SCAN", "starting_structure": "a calculated one from the Alexandria database"}, "values": {"mean_charges_e": {"Cu": -0.6, "Zn": -0.25, "Al": 1.1}, "mean_basin_volumes_Å3": {"Cu": 15.1, "Zn": 14.5, "Al": 10.2}}, "ground_state": {"method": "r²SCAN", "program": "our DFT code", "energy_above_hull_meV_per_atom": 63, "magnetic_order": "none"}, "run_times": {"this_property": ["Our DFT code, r²SCAN single point with Bader charges (8 atoms, 784 k-points): 22 s on 4 vCPUs (AMD EPYC)."]}}